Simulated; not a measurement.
{"formula": "Sr2PtO4", "space_group": "I4_1/acd", "property": "dielectric response", "method": {"name": "r²SCAN perturbation theory, at 0 K", "program": "dft", "known_error": "In our tests against measurements, in r²SCAN, electronic permittivities over 5, in transition metals' compounds, were typically 16% too high (12 crystals)."}, "notes": ["In our tests on crystals that have gaps under 1.5 eV and no Pb or Bi, the electronic permittivity was up to 40% off.", "The indices and the reflectance, at normal incidence, hold well below the gap and above the vibrations, and the polarisability is by Clausius and Mossotti's relation. A single permittivity is a mean over directions, and the single index and the reflectance follow from the mean electronic permittivity. The principal indices are listed lowest first, and the birefringence is their spread.", "Tensors have x along a and y in the plane of a and b, and a Born tensor is that of the atom at its site's listed position, with a row for each direction of the field. An element's sites are numbered in the structure's order.", "The listed frequencies are harmonic, at Γ and transverse, with each degenerate set given once, and a negative one is imaginary. Stability away from Γ wasn't calculated.", "The values leave out spin–orbit coupling."], "caution": "Some of these results are doubtful; see the notes after them.", "values": {"static_permittivity": null, "electronic_permittivity": 6.44, "ionic_permittivity": null, "refractive_index": 2.54, "principal_refractive_indices": [2.236, 2.676, 2.676], "birefringence": 0.441, "reflectance_below_the_gap": 0.189, "electronic_polarisability_Å3_per_formula_unit": 15.1, "static_permittivity_tensor": null, "electronic_permittivity_tensor": [[7.16, 0, 0], [0, 7.16, 0], [0, 0, 5.0]], "born_charges_e": [{"site": "Sr", "mean": 2.57, "tensor": [[2.38, 0.14, 0], [0.13, 2.38, 0], [0, 0, 2.94]]}, {"site": "Pt", "mean": 2.94, "tensor": [[3.0, 1.55, 0], [-1.55, 3.0, 0], [0, 0, 2.82]]}, {"site": "O1", "mean": -2.1, "tensor": [[-1.54, 0.02, 0], [-0.02, -1.54, 0], [0, 0, -3.23]]}, {"site": "O2", "mean": -1.93, "tensor": [[-2.34, 1.61, 0], [1.61, -2.34, 0], [0, 0, -1.12]]}], "infrared_active_frequencies_cm-1": [-16, 94, 111, 133, 176, 193, 204, 226, 288, 315, 334, 343, 466, 467, 633, 707], "permittivity_that_each_adds": null, "other_optical_frequencies_cm-1": [55, 57, 98, 113, 114, 114, 115, 136, 160, 160, 165, 178, 188, 188, 194, 198, 219, 227, 297, 315, 327, 327, 334, 354, 369, 371, 457, 457, 467, 497, 497, 541, 541, 555, 570, 582, 632, 706, 706, 707], "highest_polar_longitudinal_frequency_cm-1": 707}, "structure": {"origin_choice": 2, "cell": {"a": 5.494, "c": 26.05}, "sites": [["Sr", "16d", 0, 0.25, 0.0499], ["Pt", "8a", 0, 0.25, 0.375], ["O", "16d", 0, 0.25, 0.2955], ["O", "16f", 0.1855, 0.4355, 0.125]], "relaxed_in": "r²SCAN", "starting_structure": "a calculated one from the Alexandria database"}, "ground_state": {"method": "r²SCAN", "program": "dft", "energy_above_hull_meV_per_atom": 12, "magnetic_order": "none"}, "notes_on_the_results": {"notes": ["The least direct gap is only 0.93 eV in r²SCAN, whose gaps are usually too narrow, so the electronic permittivity and the figures that grow with it may be too large. In our tests r²SCAN's ε∞ was 7% above measurement in GaAs, but 29% in Cu₂O, whose band edge has d states.", "The static permittivity is too unsure to count as a result. A polar vibration, at 16i cm⁻¹, is too near zero to tell whether the crystal would distort, since for such a vibration a real frequency under 20 cm⁻¹ can't be told from an imaginary one. From the electrons and the real vibrations alone, the static permittivity would be 17.6 in the plane of a and b and 10.9 along c, with a mean of 15.3.", "The lowest optical vibration's kinetic energy is 81% Sr and 19% O, and the highest one's 100% O.", "By site, the lowest vibration's kinetic energy is 81% Sr and 14% O2.", "The structure's symmetry forbids piezoelectricity.", "The remaining notes are on the crystal's structure and ground state.", "In our tests on compounds of Rh, Ir, Pd, Pt or Au with oxygen or a halogen, so narrow a gap in r²SCAN was typically 45 to 65% narrower than HSE06's, which may itself be too wide."]}, "run_times": {"this_property": ["r²SCAN DFPT Γ-point phonons, permittivity and Born charges with their ground state (28 atoms, 64 k-points, further k-points of its own for the field's response): 4.5 min on 16 vCPUs (Intel Xeon).", "r²SCAN DFPT Γ-point phonons with their ground state (28 atoms, 243 k-points): 9.8 min on 16 vCPUs (Intel Xeon).", "Together these used 3.8 vCPU-hours."]}}